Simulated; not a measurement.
{"formula": "Li3US4", "space_group": "I4/mmm", "property": "magnetic ground state among collinear orders", "method": {"name": "r²SCAN", "program": "dft", "known_error": "On compounds of Ce, Yb and the actinides in our tests, it told rightly whether a magnet has a net moment or is an antiferromagnet in 29 of 41, and gave moments to 30 of 43 that have no magnetic order. Its competing phases and elements may have used any of our builds. Put on one zero, their energies agreed within 0.13 meV per atom in nine of ten, but about one magnetic run in fifty ended in another state."}, "notes": ["The moments are spins alone, and a site's is that within a sphere whose radius is about 0.4 of its atom's shortest bond.", "A label such as S2 counts that element's sites, in the structure's order.", "The values with spin–orbit coupling rest on a further run, with no atom moved and the spins started along c. All the others leave it out. A small change in an actinide's spin doesn't show that the coupling matters little.", "A partly filled 5f shell has several states in r²SCAN, and a calculation can end in one that is up to 0.1 eV per atom above the lowest, with another gap and another ranking of the magnetic orders.", "The moments on uranium are the spins alone, without the orbital moment, which opposes the spin and is usually as large or larger. The real moments on uranium, and their order, may be quite different, or they may vanish.", "r²SCAN puts the filled 5f levels of uranium too high and the empty ones too low, so the real gap may be much wider than r²SCAN's.", "With spin–orbit coupling a gap in r²SCAN is usually too narrow, so it needn't be nearer the real one than the gap without."], "caution": "Some of these results are doubtful; see the notes after them.", "values": {"magnetic_order": "antiferromagnetic", "kind_of_order_is_decided_in_this_method": true, "net_moment_μB_per_formula_unit": 0.0, "site_moments_μB": {"U": [1.17, -1.17], "S2": [0.07, -0.07]}, "with_spin_orbit": {"sizes_of_spin_moments_μB": {"U": 1.07}}, "without_it_on_the_same_k_points": {"sizes_of_spin_moments_μB": {"U": 1.17}}, "list_of_orders": [{"order": "the ground state's order (spins opposed in all of the U–U pairs at 5.35 Å and half at 6.46 Å)", "energy_meV_per_magnetic_atom": -10.3}, {"order": "spins opposed in half of the U–U pairs at 5.35 Å and half at 6.46 Å", "energy_meV_per_magnetic_atom": -4.9}, {"order": "parallel spins", "energy_meV_per_magnetic_atom": 0}, {"order": "spins opposed in none of the U–U pairs at 5.35 Å and all at 6.46 Å", "energy_meV_per_magnetic_atom": 1.2}]}, "structure": {"cell": {"a": 5.353, "c": 10.463}, "sites": [["Li", "2a", 0, 0, 0], ["Li", "4d", 0, 0.5, 0.25], ["U", "2b", 0, 0, 0.5], ["S", "4c", 0, 0.5, 0], ["S", "4e", 0, 0, 0.2611]], "relaxed_in": "r²SCAN", "starting_structure": "a calculated one from the Alexandria database"}, "ground_state": {"method": "r²SCAN", "program": "dft", "energy_above_hull_meV_per_atom": 12}, "notes_on_the_results": {"notes": ["By their coarse meshes of k-points, the list's energies can be several meV off.", "The crystal lies 12 meV per atom above another structure of this formula, one built by analogy with a form of K₃US₄, in space group P2/c.", "Spins are opposed in all of the U–U pairs at 5.35 Å and in half at 6.46 Å. The spins form alternating (110) layers, 3.8 Å apart. The pairs that S bridges at over 140° are U–S–U at 5.35 Å (180°), all opposed.", "This is the lowest state found from five collinear starts. The list's distances and energies, per U, are from rougher runs with fewer k-points, on the structure relaxed from parallel spins. With the full k-points, and relaxed only where that promised a gain, this state lies 9.9 meV per U below parallel spins. Relaxing this order promised next to no gain, so its structure is the one to which the parallel start relaxed. The list leaves out the state without moments, which lies at +683."]}}